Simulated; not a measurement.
{"formula": "CaSb3F15", "space_group": "P2_12_12_1", "property": "relaxed structure and formation energy", "method": {"name": "r²SCAN", "program": "dft", "known_error": "On oxides and halides in our tests, it missed measured formation enthalpies by 0.07 eV per atom and volumes by 1% on average. Its competing phases and elements may have used any of our builds. Put on one zero, their energies agreed within 0.13 meV per atom in nine of ten, but about one magnetic run in fifty ended in another state."}, "notes": ["The values with spin–orbit coupling rest on a further run, with no atom moved. All the others leave it out.", "The hull is built from a list of measured and predicted phases of these elements, in the same method. Most of those were relaxed by a learned potential and then loosely by DFT, which in a few left the potential's cell as it was.", "A label such as Sb1 counts that element's sites, in the structure's order.", "The formation energy is relative to fcc Ca, rhombohedral Sb and F₂ molecules.", "Our list of phases has no other structure of this formula, so none was compared.", "The gap of a halide in r²SCAN is typically 25 to 35% too narrow, by our tests."], "structure": {"cell": {"a": 10.663, "b": 10.263, "c": 11.382}, "sites": [["Ca", "4a", 0.1147, 0.2502, 0.3865], ["Sb", "4a", 0.0084, 0.7171, 0.7599], ["Sb", "4a", 0.1916, 0.009, 0.1039], ["Sb", "4a", 0.1933, 0.4928, 0.0999], ["F", "4a", 0.0328, 0.5464, 0.8209], ["F", "4a", 0.0401, 0.5875, 0.0847], ["F", "4a", 0.0693, 0.874, 0.1228], ["F", "4a", 0.0438, 0.2723, 0.5818], ["F", "4a", 0.0932, 0.0773, 0.9829], ["F", "4a", 0.105, 0.1128, 0.2177], ["F", "4a", 0.1255, 0.3994, 0.2306], ["F", "4a", 0.133, 0.3641, 0.9996], ["F", "4a", 0.1517, 0.5969, 0.6154], ["F", "4a", 0.1837, 0.8647, 0.5844], ["F", "4a", 0.1772, 0.7654, 0.8109], ["F", "4a", 0.2237, 0.0998, 0.4934], ["F", "4a", 0.2362, 0.4135, 0.4708], ["F", "4a", 0.219, 0.0726, 0.7269], ["F", "4a", 0.2516, 0.3774, 0.7037]], "relaxed_in": "r²SCAN", "before_relaxation": {"source": "a guess, made by putting other elements into another crystal's structure, and relaxing or resizing it with learned potentials", "space_group": "P2_12_12_1", "cell": {"a": 10.529, "b": 10.54, "c": 11.302}, "sites": [["Ca", "4a", 0.1188, 0.2495, 0.3867], ["Sb", "4a", 0.003, 0.7149, 0.7532], ["Sb", "4a", 0.19, 0.0114, 0.0997], ["Sb", "4a", 0.1914, 0.4883, 0.0975], ["F", "4a", 0.0256, 0.5436, 0.8033], ["F", "4a", 0.043, 0.5937, 0.0889], ["F", "4a", 0.0532, 0.8913, 0.1038], ["F", "4a", 0.0543, 0.2561, 0.5849], ["F", "4a", 0.1036, 0.0971, 0.9782], ["F", "4a", 0.1062, 0.1134, 0.2166], ["F", "4a", 0.1171, 0.3901, 0.2228], ["F", "4a", 0.12, 0.3766, 0.9878], ["F", "4a", 0.158, 0.6114, 0.6044], ["F", "4a", 0.1718, 0.8762, 0.5933], ["F", "4a", 0.1735, 0.7564, 0.8123], ["F", "4a", 0.2291, 0.0928, 0.483], ["F", "4a", 0.2324, 0.415, 0.4726], ["F", "4a", 0.2348, 0.0859, 0.7222], ["F", "4a", 0.2441, 0.3976, 0.7104]]}}, "values": {"formation_energy_eV_per_atom": -2.799, "energy_above_hull_meV_per_atom": 0, "cohesive_energy_eV_per_atom": 4.0, "band_gap_eV": 4.96, "gap_is_direct": true, "least_direct_gap_eV": 4.96, "density_g_per_cm3": 3.68, "volume_Å3_per_atom": 16.39, "magnetic_order": "none", "formation_energy_with_spin_orbit_eV_per_atom": -2.792, "band_gap_with_spin_orbit_eV": 4.96, "least_direct_gap_with_spin_orbit_eV": 4.96, "dimensions_of_bonding": 3, "is_polar": false, "nearest_neighbours_Å": {"Sb–F": 1.86, "Ca–F": 2.28}, "neighbours": {"Ca": "8 F at 2.28 to 2.39 Å [CaF₈ triangular dodecahedron]", "Sb1": "4 F (3 at 1.90 to 1.97 and 1 at 2.56 Å) [SbF₃ trigonal pyramid; 1 more F at 2.85 Å]", "Sb2 and Sb3": "6 F at 1.86 to 1.92 Å [SbF₆ octahedron, angles 87 to 93°]", "F1, F5, F8, F10, F14 and F15": "1 Sb at 1.86 to 1.90 Å", "F2, F3, F4, F6, F7, F11, F12 and F13": "1 Sb at 1.91 to 1.97 Å and 1 Ca at 2.28 to 2.39 Å", "F9": "2 Sb at 1.90 and 2.56 Å (144° apart)"}, "lowest_mixture_of_other_formulas": [{"formula": "CaSb2F12", "space_group": "P-1", "share_of_atoms": 0.658, "formation_energy_eV_per_atom": -2.849, "structure_is_by_analogy": true}, {"formula": "Sb2F7", "space_group": "P2_1/m", "share_of_atoms": 0.316, "formation_energy_eV_per_atom": -2.489, "structure_is_from": "the Materials Project"}, {"formula": "CaF2", "space_group": "Fm-3m", "share_of_atoms": 0.026, "formation_energy_eV_per_atom": -4.245, "structure_is_from": "the Materials Project"}], "energy_above_that_mixture_meV_per_atom": -27}, "notes_on_the_results": {"notes": ["DFT reaches this structure both by itself and after a learned potential has taken the relaxation's first steps. No distortion of lower symmetry was looked for, except any that an order of spins or orbitals brings, so the crystal may be unstable against one.", "Through its 8 F, Ca shares corners with 8 Sb. Through its 4 F, Sb1 shares corners with 2 Ca and 1 Sb (Sb–F–Sb 144°). Through its 6 F, Sb2 shares corners with 3 Ca. Through its 6 F, Sb3 shares corners with 3 Ca and 1 Sb (Sb–F–Sb 144°).", "The relaxed crystal is itself among the listed phases, one built by analogy with a form of CaAs₃F₁₅.", "No moments survive from a start with parallel spins.", "The band gap is direct, at a point near k = (0.24, 0, 0). The valence bands are as high at Γ, to within 0.01 eV. Here k is in the reciprocal axes of the conventional cell."]}, "run_times": {"relaxation_and_ground_state": ["The learned potential PET-MAD, first guess at the structure, which DFT may not use (76 atoms): 36 s on 4 vCPUs (AMD EPYC).", "r²SCAN single point, 4 runs (76 atoms): from 23 s (8 k-points, spin-polarised) to 53 s (36 k-points) on 16 vCPUs, summing to 2.4 min.", "r²SCAN relaxation, 2 runs (76 atoms, 8 k-points): 48 s (6 steps) and 56 s (8 steps) on 16 vCPUs (Intel Xeon).", "r²SCAN single point with band energies, 2 runs (76 atoms, 8 k-points): 2.2 min (bands at 47 k-points) and 2.8 min (bands at 17 k-points) on 16 vCPUs (Intel Xeon).", "r²SCAN+SOC single point with band energies (76 atoms, 8 k-points, bands at 14 k-points): 4.2 min on 16 vCPUs (Intel Xeon).", "Together these used 3.6 vCPU-hours."]}}